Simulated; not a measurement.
{"formula": "KSeO3F", "space_group": "P-3m1", "property": "spin–orbit splittings at the band edges", "method": {"name": "r²SCAN with spin–orbit coupling", "program": "dft", "known_error": "In our tests on 11 semiconductors with no atom heavier than tellurium, r²SCAN's split-off energies were typically 5% under the measured ones (in Carrier and Wei, arXiv:cond-mat/0403409), while its gaps are usually too narrow, and its spin splittings have had only one test against measurement (Sakano et al., arXiv:1205.3005)."}, "notes": ["The bands, and so the gap, were made self-consistent with spin–orbit coupling, with no atom moved.", "The crystal has an inversion, which with time reversal keeps every level twofold, so no band's spins are split.", "The remaining notes are on the crystal's structure and ground state.", "The gap in r²SCAN is typically 20 to 30% too narrow, by our tests."], "caution": "The crystal's structure or ground state is in some doubt; see the notes after the results.", "structure": {"cell": {"a": 6.037, "c": 7.876}, "sites": [["K", "1a", 0, 0, 0], ["K", "1b", 0, 0, 0.5], ["Se", "2d", "1/3", "2/3", 0.2148], ["O", "6i", 0.1826, 0.8174, 0.2567], ["F", "2d", "1/3", "2/3", 0.991]], "relaxed_in": "r²SCAN", "starting_structure": "a calculated one, made by putting other elements into a structure from the Materials Project or the Crystallography Open Database and relaxing it with the learned potential PET-OMat"}, "values": {"r²SCAN_gap_without_the_coupling_eV": 4.38, "r²SCAN_gap_with_the_coupling_eV": 4.38, "valence_top_at": "Γ", "conduction_bottom_at": "Γ", "valence_spin_splitting_meV": 0, "valence_spin_splitting_coefficient_α_eV_Å": 0, "conduction_spin_splitting_meV": 0, "conduction_spin_splitting_coefficient_α_eV_Å": 0}, "ground_state": {"method": "r²SCAN", "program": "dft", "energy_above_hull_meV_per_atom": 22, "magnetic_order": "none"}, "notes_on_the_results": {"notes": ["Without the coupling, neither edge is a threefold level that lies clear of the other bands, so no split-off energy is given.", "The remaining notes are on the crystal's structure and ground state.", "The crystal lies 22 meV per atom above another structure of this formula, one built by analogy with a form of KSO₃F, in space group Pnma."]}, "run_times": {"this_property": ["r²SCAN+SOC single point with band energies (12 atoms, 36 k-points, with a search for the band edges over many further k-points): 14 s on 16 vCPUs (Intel Xeon)."]}}